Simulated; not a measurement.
{"formula": "CrB2", "space_group": "P6/mmm", "property": "relaxed structure and ground state", "method": {"name": "PBE0", "program": "dft", "in_general": "The crystal is relaxed with density functional theory in a plane-wave PAW code, using PBE0, a hybrid functional with a quarter of exact exchange, with spin. DFT starts from a learned potential's guess (PET-MAD or PET-OMat) where that lies near the starting structure, and from the starting structure too where the guess goes far. A few collinear magnetic orders are tried wherever a moment survives, and the relaxation keeps the starting symmetry unless such an order lowers it. All this is at 0 K, for perfectly ordered crystals, without zero-point energy, spin–orbit coupling, a Hubbard U or long-range dispersion forces. Here r²SCAN relaxes each crystal first and searches its magnetic orders. PBE0 then relaxes it again on a coarser k-mesh, and its energy is corrected to the usual mesh by the change that r²SCAN shows between the two. In HSE06, where we tested it, that leaves an error of about 2 meV per atom in an insulator, and up to 20 in a metal. Where both functionals give a crystal no moments and a gap of over 0.15 eV, and r²SCAN shows that the coarser mesh displaces its structure, that is corrected in the same way.", "caveats": ["In a magnetic alloy or element, PBE0 has several states of the d orbitals, and one of lower symmetry may lie below this one. In our tests in HSE06 one did in four of eight such metals, by 0.04 to 0.21 eV per atom. Opposed spins can themselves lower the symmetry and reach such a state, so the difference between the two orders may be off by as much."]}, "notes": ["In a magnetic alloy or element, PBE0 has several states of the d orbitals, and one of lower symmetry may lie below this one. In our tests in HSE06 one did in four of eight such metals, by 0.04 to 0.21 eV per atom. Opposed spins can themselves lower the symmetry and reach such a state, so the difference between the two orders may be off by as much.", "PBE0 began from r²SCAN's result, and ran on a coarser k-mesh. Its energy is corrected to the usual mesh by the change that r²SCAN shows between the two, which in a metal leaves it uncertain by 5 to 20 meV per atom."], "values": {"volume_Å3_per_atom": 7.92, "density_g_per_cm3": 5.14, "formation_energy_eV_per_atom": -0.26, "band_gap_eV": 0.0, "magnetic_order": "ferromagnetic", "net_spin_moment_μB_per_formula_unit": 2.32, "largest_atomic_spin_moment_μB": 2.36}, "structure": {"cell": {"a": 2.982, "c": 3.086}, "sites": [["Cr", "1a", 0, 0, 0], ["B", "2d", "1/3", "2/3", 0.5]], "relaxed_in": "PBE0", "starting_structure": "a measured one from the Crystallography Open Database", "before_relaxation": {"space_group": "P6/mmm", "cell": {"a": 2.97, "c": 3.07}, "sites": [["Cr", "1a", 0, 0, 0], ["B", "2d", "1/3", "2/3", 0.5]]}}, "measured": ["Measured at an unlisted temperature: a = 2.970 Å and c = 3.070 Å (Post et al., Acta Metallurgica, 1954; COD 1510641). The relaxed volume is 1.3% larger."], "notes_on_the_results": {"notes": ["Relaxed CrB₂: space group P6/mmm, 3 atoms in the primitive cell, 7.92 Å³ per atom, 5.14 g/cm³", "Neighbours: Cr has 12 B at 2.31 Å and 6 Cr at 2.98 Å. B has 3 B at 1.72 Å and 6 Cr at 2.31 Å.", "Formation energy: −0.260 eV per atom, from antiferromagnetic bcc Cr (space group Im-3m) and α-rhombohedral B (space group R-3m).", "Magnetism: ferromagnetic, with a net moment of 2.32 μB per formula unit (μ₀M = 1.138 T). The moments within atomic spheres, whose radii are about 0.4 of each atom's shortest bond and so grow with it, are Cr 2.36, B −0.07 μB. r²SCAN searched the magnetic orders from 13 collinear starts, and its best with opposed spins was then relaxed in PBE0 too. In PBE0 that lies 10.2 meV per Cr above parallel spins, give or take 60 on these k-meshes, which is too little to rank them. In r²SCAN itself, the best order with opposed spins lies 28 meV per Cr below parallel spins.", "r²SCAN had relaxed the crystal to 7.82 Å³ per atom.", "Band gap (PBE0): none, so it is a metal."]}, "run_times": {"this_calculation": ["r²SCAN single point, 23 runs: from 2 s (3 atoms, 8×8×8 k-mesh, spin-polarised) to 71 s (6 atoms, 1,792 k-points, spin-polarised) on 4 vCPUs, summing to 6.0 min.", "r²SCAN relaxation, 2 runs (spin-polarised): 26 s (3 atoms, 1,911 k-points, 8 steps) and 82 s (6 atoms, 882 k-points, 5 steps) on 4 vCPUs (Intel Xeon).", "r²SCAN relaxation, 3 runs (spin-polarised): from 18 s (6 atoms, 800 k-points, 5 steps) to 27 s (3 atoms, 22×22×22 k-mesh, 5 steps) on 16 vCPUs, summing to 67 s.", "PBE0 single point, 6 runs (spin-polarised): from 53 s (3 atoms, 1,080 k-points) to 5.0 min (6 atoms, 540 k-points) on 16 vCPUs (AMD EPYC), summing to 15 min.", "PBE0 relaxation, 2 runs (spin-polarised): 4.5 min (3 atoms, 1,080 k-points, 5 steps) and 20 min (6 atoms, 540 k-points, 6 steps) on 16 vCPUs (AMD EPYC).", "Together these used 11 vCPU-hours."]}}